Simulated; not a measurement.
{"formula": "Y4AsPSe2", "space_group": "P2/m", "property": "Bader charges", "method": {"name": "r²SCAN, with Bader's analysis of the density", "program": "our DFT code", "known_error": "In our tests on over 100 crystals, our DFT code's and VASP's mean charges of an element differed by 0.01 e in the median, and by about 0.3 e at most, in perchlorates, where our DFT code's match a calculation with all the electrons."}, "notes": ["A Bader charge is not an oxidation state: in a salt it's usually smaller, and in an alloy it also counts how the atoms share the space.", "Our own script averages the atoms' charges, and gives any maximum of the density on a bond between two like atoms of a non-metal or metalloid to those atoms.", "Electrons between the atoms, as in an electride, count as an atom's unless the density has a maximum there."], "structure": {"cell": {"a": 7.036, "b": 4.057, "c": 7.097, "beta": 109.27}, "sites": [["Y", "2m", 0.2612, 0, 0.7687], ["Y", "2n", 0.2495, 0.5, 0.2343], ["As", "1a", 0, 0, 0], ["P", "1e", 0.5, 0.5, 0], ["Se", "1f", 0, 0.5, 0.5], ["Se", "1g", 0.5, 0, 0.5]], "relaxed_in": "r²SCAN", "starting_structure": "a calculated one from the Alexandria database"}, "values": {"mean_charges_e": {"Y": 1.78, "As": -1.97, "P": -2.08, "Se": -1.53}, "mean_basin_volumes_Å3": {"Y": 15.7, "As": 32.6, "P": 31.1, "Se": 32.4}}, "ground_state": {"method": "r²SCAN", "program": "our DFT code", "energy_above_hull_meV_per_atom": 1, "magnetic_order": "none"}, "run_times": {"this_property": ["Our DFT code, r²SCAN single point with Bader charges (8 atoms, 432 k-points): 13 s on 16 vCPUs (AMD EPYC)."]}}